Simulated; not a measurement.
{"formula": "YCo2Al9", "space_group": "P6/mmm", "property": "plasma frequency and Fermi velocity", "method": {"name": "r²SCAN", "program": "The DFT code and BoltzTraP2 26.3.1", "known_error": "In our tests on 28 metals, its plasma frequencies missed the measured ones by 13% in the median and were mostly too high, most of all in the magnets Fe and FeSn, at 1.7 and 2.6 times the measured."}, "notes": ["BoltzTraP2 interpolated the bands from 108 irreducible k-points. The sums over the Fermi surface are at 300 K, without spin–orbit coupling. The plasma frequency is Drude's, unscreened. All electrons are taken to have one mean free path λ, which isn't calculated. Correlations that make electrons heavier are left out.", "The remaining notes are on the crystal's structure and ground state.", "r²SCAN puts the magnetic metals Cr, Fe and Co too low in energy beside many of their compounds, so one that has been made can seem unstable, most of all where that element is among its competing phases."], "structure": {"cell": {"a": 7.787, "c": 3.814}, "sites": [["Y", "1a", 0, 0, 0], ["Co", "2c", "1/3", "2/3", 0], ["Al", "3f", 0.5, 0, 0], ["Al", "6m", 0.2116, 0.4232, 0.5]], "relaxed_in": "r²SCAN", "starting_structure": "a guess, made by putting other elements into a structure that a learned potential had relaxed, and scaling its cell"}, "values": {"plasma_frequency_eV": 2.9, "rms_fermi_velocity_1e5_m_per_s": 3.94, "resistivity_times_mean_free_path_1e-16_ohm_m2": 25.5, "lowest_plasma_frequency_eV": 2.73, "highest_plasma_frequency_eV": 2.99, "resistivity_times_mean_free_path_along_best_axis_1e-16_ohm_m2": 24.1, "resistivity_times_mean_free_path_along_worst_axis_1e-16_ohm_m2": 29.0}, "ground_state": {"method": "r²SCAN", "program": "dft", "energy_above_hull_meV_per_atom": 61, "magnetic_order": "none"}, "notes_on_the_results": {"notes": ["The plasma frequency is 2.99 eV in the ab plane and 2.73 along c, with a root mean square of 2.90. On their own k-mesh, these sums have 0.35 states per eV and atom at the Fermi level.", "The resistivity times λ is 24.1 × 10⁻¹⁶ Ω m² in the ab plane and 29.0 along c, with a harmonic mean of 25.5."]}, "run_times": {"this_property": ["r²SCAN single point with band energies (12 atoms, 250 k-points, bands at 49 k-points): 17 s on 4 vCPUs (AMD EPYC).", "r²SCAN single point with band energies, 2 runs (12 atoms, 250 k-points): 6 s (bands at 108 k-points) and 12 s (bands at 320 k-points) on 16 vCPUs (AMD EPYC).", "BoltzTraP2, band interpolation and Boltzmann transport, 2 runs (12 atoms, 8 bands): 4 s (108 irreducible k-points) and 7 s (49 irreducible k-points) on 4 vCPUs (AMD EPYC).", "Together these used 6.7 vCPU-minutes."]}}